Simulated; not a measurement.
{"material": "amorphous Si₅₅Mg₄₀Y₅ oxide", "family": "silicate glasses and oxynitrides", "design": {"base": "Si", "second": "Mg", "second_percent": 40, "third": "Y", "third_percent": 5, "fourth": null, "fourth_percent": 0, "nitrogen": 0}, "nominal_atomic_percent": {"Mg": 15.53, "O": 61.17, "Si": 21.36, "Y": 1.94}, "method": "One cell of this glass, which learned potentials quenched from the melt and DFT then relaxed. One cell's values scatter about the glass's. Springs kept the hot anions from pairing. So fast a quench leaves more disorder than a real glass has, and the composition may really crystallise or unmix. VASP then calculated the cells in r²SCAN+rVV10 at one k-point, without spin. A cell counts as relaxed if no force is over 0.15 eV/Å. A learned potential proposes how the ions follow a strain or a field, and directions in which it slides are pinned. That can leave one cell's modulus a fifth too high. The moduli are Voigt's averages, an upper bound. Neighbours are counted within 1.32 times the cation's usual distance to its three nearest anions, and their means are over the cations. The mean bond length averages each kind of bond's median. The formation energy is from the elements' crystals and molecules, whose runs had their own cutoff and k-meshes, with no correction. The electrons' responses are plain r²SCAN's. The spectrum is of independent electrons on a finer mesh, with the empty bands raised by HSE06's shift. Tauc's line is fitted where α is 30,000 to 200,000 per cm, and no gap is given where it ends well below the cells' lowest transitions. The index is at 633 nm, from ε∞ in a finite field, with that spectrum's dispersion.", "check_against_measurements": {"summary": "Against measurements on dense films and bulk glasses of oxides and oxynitrides, this method's mean error, and its root-mean-square error in a change, were: density 1% low and 5% (45 cases); Young's modulus 18% low and 21% (29 cases); index 1% high and 3% (34 cases); dielectric constant κ 3% low and 37% (76 cases); Tauc gap 13% low and 23% (31 cases, and 1 with no value). Over amorphous materials of all sorts, they were 1% high and 2% for 50 bond lengths, and 1% high and 13% for 53 coordination numbers. No formation energy or thermal conductivity was compared.", "properties": {"density": {"bar": "met", "least_change_taken_as_resolved": "12%"}, "Young's modulus": {"bar": "missed, with an error in a change of 21% (23% among films), against a bar of 11% and 64% for predicting no change", "least_change_taken_as_resolved": "26%"}, "refractive index": {"bar": "missed, with an error in a change of 4.1% among films, against a bar of 3.5% and 19% for predicting no change", "least_change_taken_as_resolved": "7%"}, "dielectric constant κ": {"bar": "missed, with an error in a change of 37% (45% among films), against a bar of 15% and 90% for predicting no change", "least_change_taken_as_resolved": "45%"}, "Tauc gap": {"bar": "missed, with an error in a change of 23%, against a bar of 9% and 39% for predicting no change", "least_change_taken_as_resolved": "26%"}, "mean bond length": {"bar": "missed, with an error in a change of 2.7% among films, against a bar of 2% and 22% for predicting no change", "least_change_taken_as_resolved": "4%"}, "mean coordination number": {"bar": "missed, with an error in a change of 13% (15% among films), against a bar of 10% and 69% for predicting no change", "least_change_taken_as_resolved": "17%"}}}, "atoms_in_the_cell": {"Mg": 16, "O": 63, "Si": 22, "Y": 2}, "density_g_per_cm3": 2.745, "youngs_modulus_gpa": 90.93, "mean_coordination": 4.35, "mean_bond_length_angstrom": 1.839, "formation_energy_ev_per_atom": -3.044, "bulk_modulus_gpa": 68.413, "shear_modulus_gpa": 35.562, "failures": [], "structure_from_the_learned_potential": {"cubic_cell_side_angstrom": 11.007, "positions_angstrom": {"Mg": [[5.047, 0.396, 9.018], [7.879, 0.914, 10.203], [6.103, 3.159, 11.001], [10.663, 5.909, 5.704], [4.223, 4.264, 2.803], [10.829, 10.44, 8.932], [8.679, 10.011, 6.881], [2.363, 9.528, 10.225], [9.555, 10.182, 3.386], [2.964, 7.182, 4.622], [3.471, 8.637, 7.235], [3.531, 3.779, 8.564], [1.177, 9.468, 2.787], [0.228, 0.854, 5.967], [7.119, 8.856, 1.241], [9.075, 3.133, 5.981]], "O": [[5.159, 3.038, 3.97], [2.522, 5.373, 9.345], [10.946, 9.159, 4.404], [1.338, 1.672, 0.125], [2.794, 7.914, 8.995], [10.331, 0.877, 4.227], [2.088, 7.762, 2.898], [9.063, 9.615, 8.737], [1.258, 5.693, 4.652], [6.93, 5.285, 3.391], [2.189, 0.938, 6.283], [9.365, 6.269, 9.282], [1.721, 10.851, 8.78], [9.849, 1.813, 1.913], [5.199, 4.573, 1.087], [2.586, 7.076, 0.421], [4.969, 4.127, 6.851], [1.761, 5.19, 2.139], [8.576, 0.982, 6.42], [7.308, 10.065, 10.663], [0.838, 2.934, 8.932], [0.29, 8.8, 10.189], [4.414, 6.116, 3.509], [4.012, 10.421, 7.594], [1.986, 10.196, 1.077], [10.849, 2.656, 6.495], [7.738, 9.756, 2.872], [6.686, 1.067, 3.222], [4.806, 6.563, 10.283], [6.84, 0.797, 8.412], [10.793, 10.143, 6.797], [2.28, 3.772, 6.961], [3.647, 1.162, 1.393], [2.752, 3.608, 3.928], [10.483, 9.582, 1.764], [7.182, 5.565, 10.681], [10.69, 7.581, 6.701], [7.116, 9.147, 6.27], [5.508, 10.24, 1.755], [4.595, 7.947, 5.833], [0.127, 7.096, 1.173], [9.22, 4.949, 4.869], [6.111, 7.049, 1.612], [1.98, 8.512, 5.95], [8.922, 4.25, 2.186], [10.048, 1.086, 9.804], [6.541, 7.696, 4.14], [10.403, 3.47, 0.024], [5.468, 10.007, 4.394], [0.234, 3.376, 3.51], [8.904, 8.262, 0.18], [6.065, 1.559, 5.823], [7.074, 5.527, 8.019], [0.02, 5.019, 7.421], [7.935, 2.603, 0.282], [7.828, 3.025, 4.354], [4.179, 10.311, 10.462], [3.661, 1.775, 8.297], [7.454, 3.134, 7.314], [5.738, 1.257, 10.883], [1.337, 1.058, 2.693], [7.197, 7.781, 9.308], [5.526, 3.726, 9.253]], "Si": [[5.772, 5.922, 0.402], [10.954, 1.827, 3.099], [7.779, 6.249, 9.289], [5.937, 8.691, 5.321], [7.202, 1.502, 7.042], [0.394, 8.85, 5.939], [8.144, 8.969, 9.846], [1.647, 6.769, 1.713], [6.213, 4.163, 7.858], [0.762, 3.585, 7.435], [9.227, 3.09, 1.08], [5.93, 6.544, 3.245], [6.341, 10.511, 3.152], [4.77, 0.214, 0.633], [2.065, 0.776, 1.249], [8.287, 4.482, 3.657], [3.215, 6.668, 9.974], [0.114, 2.242, 10.203], [1.447, 4.482, 3.616], [2.794, 0.488, 7.737], [6.424, 2.187, 4.326], [10.492, 8.494, 0.587]], "Y": [[0.326, 6.711, 8.73], [3.687, 2.678, 5.733]]}}, "structure_relaxed_by_dft": {"cubic_cell_side_angstrom": 10.987, "positions_angstrom": {"Mg": [[5.049, 0.376, 8.999], [7.871, 0.926, 10.186], [6.079, 3.144, 10.978], [10.628, 5.916, 5.7], [4.204, 4.248, 2.792], [10.813, 10.431, 8.913], [8.677, 9.989, 6.866], [2.35, 9.514, 10.209], [9.53, 10.156, 3.385], [2.954, 7.163, 4.618], [3.46, 8.599, 7.235], [3.544, 3.763, 8.54], [1.182, 9.468, 2.802], [0.24, 0.857, 5.944], [7.107, 8.834, 1.235], [9.07, 3.127, 5.965]], "O": [[5.151, 3.025, 3.943], [2.54, 5.334, 9.336], [10.919, 9.145, 4.403], [1.351, 1.675, 0.12], [2.772, 7.887, 8.984], [10.296, 0.872, 4.216], [2.08, 7.756, 2.901], [9.051, 9.606, 8.719], [1.246, 5.684, 4.655], [6.906, 5.266, 3.394], [2.201, 0.919, 6.246], [9.348, 6.282, 9.266], [1.722, 10.823, 8.749], [9.822, 1.816, 1.891], [5.187, 4.559, 1.083], [2.559, 7.052, 0.419], [4.973, 4.122, 6.816], [1.736, 5.178, 2.139], [8.58, 0.977, 6.403], [7.289, 10.062, 10.646], [0.845, 2.922, 8.905], [0.291, 8.801, 10.18], [4.393, 6.102, 3.5], [4.02, 10.377, 7.582], [1.984, 10.174, 1.085], [10.846, 2.661, 6.469], [7.72, 9.717, 2.872], [6.676, 1.049, 3.21], [4.799, 6.568, 10.276], [6.838, 0.792, 8.398], [10.785, 10.138, 6.792], [2.295, 3.768, 6.945], [3.647, 1.161, 1.406], [2.736, 3.592, 3.921], [10.466, 9.584, 1.769], [7.175, 5.564, 10.66], [10.646, 7.584, 6.701], [7.107, 9.134, 6.268], [5.486, 10.201, 1.755], [4.584, 7.912, 5.835], [0.107, 7.092, 1.194], [9.2, 4.945, 4.87], [6.102, 7.036, 1.616], [1.972, 8.484, 5.954], [8.908, 4.261, 2.176], [10.031, 1.088, 9.794], [6.529, 7.679, 4.145], [10.4, 3.482, 0.02], [5.442, 9.981, 4.396], [0.211, 3.373, 3.512], [8.882, 8.26, 0.18], [6.065, 1.546, 5.807], [7.067, 5.526, 7.992], [0.039, 5.03, 7.413], [7.919, 2.624, 0.262], [7.825, 3.012, 4.337], [4.159, 10.288, 10.444], [3.673, 1.762, 8.263], [7.452, 3.127, 7.295], [5.732, 1.245, 10.864], [1.328, 1.071, 2.691], [7.169, 7.78, 9.285], [5.526, 3.717, 9.228]], "Si": [[5.766, 5.91, 0.405], [10.914, 1.828, 3.088], [7.761, 6.249, 9.267], [5.921, 8.667, 5.327], [7.202, 1.493, 7.026], [0.389, 8.839, 5.938], [8.121, 8.965, 9.823], [1.632, 6.759, 1.72], [6.211, 4.158, 7.83], [0.775, 3.591, 7.418], [9.211, 3.104, 1.066], [5.913, 6.529, 3.246], [6.322, 10.474, 3.15], [4.76, 0.206, 0.635], [2.064, 0.779, 1.253], [8.273, 4.478, 3.651], [3.207, 6.644, 9.963], [0.123, 2.245, 10.183], [1.433, 4.47, 3.619], [2.803, 0.471, 7.707], [6.417, 2.177, 4.31], [10.467, 8.491, 0.594]], "Y": [[0.324, 6.725, 8.721], [3.688, 2.665, 5.716]]}}, "run_times": ["melt and quench on the learned potential PET-MAD-S 1.6 (with VASP's single points, to correct its pressure), 6 runs (98 to 103 atoms): 3,385 to 6,738 s each on 4 vCPUs (AMD EPYC, Intel Xeon).", "r²SCAN+rVV10 relaxation in VASP, 6 runs (98 to 103 atoms): 188 to 518 s each on 16 vCPUs (AMD EPYC, Intel Xeon).", "r²SCAN response to a field in VASP, 4 runs (98 to 100 atoms): 1,047 to 1,472 s each on 16 vCPUs (AMD EPYC).", "r²SCAN+rVV10 force constants in VASP, 4 runs (98 to 100 atoms): 574 to 809 s each on 16 vCPUs (AMD EPYC).", "r²SCAN+rVV10 elastic constants in VASP, 6 runs (98 to 103 atoms): 728 to 1,226 s each on 16 vCPUs (AMD EPYC).", "HSE06 levels in VASP, 4 runs (98 to 100 atoms): 98 to 174 s each on 16 vCPUs (AMD EPYC, Intel Xeon).", "r²SCAN optical spectrum in VASP, 4 runs (98 to 100 atoms): 308 to 767 s each on 16 vCPUs (AMD EPYC, Intel Xeon)."]}